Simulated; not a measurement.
{"series": "Ru(tmm)(CO)3* + O* → Ru(CO)3* + CH2C(CH2)CH2O* (tmm is trimethylenemethane, C4H6), on the clean faces of conductors", "what_changes": "the face", "about": "These values are gathered from the members' own records, and the series may have further members that aren't given here. A pair of members is compared in the methods that have both. The methods disagree on it if two put it in opposite orders, each by more than any stated margin, and it's otherwise too close to tell if one is within that margin. Signs are counted likewise. A percentage is null where the mean size is within the margin. Agreement between methods doesn't show that they're right.", "quantities": [{"quantity": "the reaction's energy, in eV", "methods_and_checks": ["Plane-wave PAW DFT. rev-vdW-DF2 made the structures and vibrations, from starts that learned potentials proposed, and r²SCAN+rVV10, optB88-vdW and RPBE are single points on those structures. optB88-vdW is close kin to rev-vdW-DF2, so their agreement shows little, and RPBE has no dispersion, so it binds large fragments too weakly. A star marks what is adsorbed. Each fragment is alone in its cell on a clean face, where a film that grows is crowded and rough. Energies are electronic, with no zero-point energy unless they say so. Against 9 binding energies of H, O and small molecules on Ru, Rh and Ir, derived from measurements, the mean absolute error was 0.33 eV (29% of the mean size) in rev-vdW-DF2, 0.49 (43%) in r²SCAN+rVV10, 0.33 (29%) in optB88-vdW and 0.29 (25%) in RPBE. In rev-vdW-DF2, all of them were too strong. RPBE's error is mostly that of NH₃ and two alkanes, which it binds too weakly or not at all. In rev-vdW-DF2, 7 differences between them of over 0.2 eV (0.61 on average) were 25% off, and 100% had the right sign. So rev-vdW-DF2 missed our pass mark (0.2 eV and 25%, with differences under 50% off and 85% right in sign). Trends between faces are barely tested. No measured case had a halogen, a precursor or a large ligand, or was on Mo or a compound. In all 26 whole reactions that were checked against tabulated enthalpies (of metal halides, carbonyls and RuO₄), all four methods put the way from the gaseous precursor to the film too far uphill, by a mean 1.6 to 1.9 eV a molecule (47% to 57% of the mean size). Their spread doesn't show this error, and how it's shared among the steps is unknown."], "members": [{"member": "Ru(0001)", "note": "Ru(CO)3* has a ligand that touches its Ru only by another atom than the usual C, which is 2.60 Å away.", "rev-vdW-DF2": 0.05, "r²SCAN+rVV10": 0.1, "optB88-vdW": 0.17, "RPBE": 0.29}, {"member": "Ru(10-11)", "note": "Ru(CO)3* has a ligand that touches its Ru only by another atom than the usual C, which is 2.82 Å away.", "rev-vdW-DF2": 0.47, "r²SCAN+rVV10": 0.49, "optB88-vdW": 0.49, "RPBE": 0.63}, {"member": "Ru(10-15)", "rev-vdW-DF2": 0.36, "r²SCAN+rVV10": 0.38, "optB88-vdW": 0.33, "RPBE": 0.07}], "agreement": {"margin": 0.05, "all methods but RPBE": {"on_each_member's_sign": {"agree": 2, "disagree": 0, "too_close_to_tell": 1}, "on_each_pair's_order": {"agree": 3, "disagree": 0}}, "all methods": {"on_each_member's_sign": {"agree": 2, "disagree": 0, "too_close_to_tell": 1}, "on_each_pair's_order": {"agree": 2, "disagree": 1}}, "r²SCAN+rVV10 against rev-vdW-DF2": {"on_each_member's_sign": {"agree": 2, "disagree": 0, "too_close_to_tell": 1}, "on_each_pair's_order": {"agree": 3, "disagree": 0}, "mean_difference": 0.03, "mean_absolute_difference_as_percent_of_the_mean_size": 10.2, "mean_absolute_difference_in_changes_between_members_as_percent_of_their_mean_size": 7.1}, "optB88-vdW against rev-vdW-DF2": {"on_each_member's_sign": {"agree": 2, "disagree": 0, "too_close_to_tell": 1}, "on_each_pair's_order": {"agree": 3, "disagree": 0}, "mean_difference": 0.0367, "mean_absolute_difference_as_percent_of_the_mean_size": 19.3, "mean_absolute_difference_in_changes_between_members_as_percent_of_their_mean_size": 35.7}, "RPBE against rev-vdW-DF2": {"on_each_member's_sign": {"agree": 2, "disagree": 0, "too_close_to_tell": 1}, "on_each_pair's_order": {"agree": 2, "disagree": 1}, "mean_difference": 0.0367, "mean_absolute_difference_as_percent_of_the_mean_size": 78.4, "mean_absolute_difference_in_changes_between_members_as_percent_of_their_mean_size": 126.2}}}, {"quantity": "the barrier, as the rise from the reactants to the highest of them, the top and the products, in eV", "methods_and_checks": ["Plane-wave PAW DFT. rev-vdW-DF2 made the structures and vibrations, from starts that learned potentials proposed, and r²SCAN+rVV10, optB88-vdW and RPBE are single points on those structures. optB88-vdW is close kin to rev-vdW-DF2, so their agreement shows little, and RPBE has no dispersion, so it binds large fragments too weakly. A star marks what is adsorbed. Each fragment is alone in its cell on a clean face, where a film that grows is crowded and rough. Energies are electronic, with no zero-point energy unless they say so. Against 15 barriers of small molecules on Ru, Rh, Ir and NiAl, derived from measurements (three are those of functionals that match molecular beams, one of them RPBE), the mean absolute error was 0.41 eV (46% of the mean size) in rev-vdW-DF2, 0.50 (55%) in r²SCAN+rVV10, 0.35 (39%) in optB88-vdW and 0.16 (18%) in RPBE. On average rev-vdW-DF2 put the 7 from the gas 0.56 eV (77%) too low, the 5 splittings on the surface 0.29 eV (31%) too low and the 3 recombinations 0.28 eV (22%) too high. In rev-vdW-DF2, 29 differences between them of over 0.2 eV (0.87 on average) were 58% off, and 86% had the right sign. So rev-vdW-DF2 missed our pass mark (0.2 eV and 25%, with differences under 50% off and 85% right in sign). RPBE met it. Trends between faces are barely tested. No measured case had a halogen, a precursor or a large ligand, or was on Mo or a silicide. In all 26 whole reactions that were checked against tabulated enthalpies (of metal halides, carbonyls and RuO₄), all four methods put the way from the gaseous precursor to the film too far uphill, by a mean 1.6 to 1.9 eV a molecule (47% to 57% of the mean size). Their spread doesn't show this error, and how it's shared among the steps is unknown."], "members": [{"member": "Ru(0001)", "note": "Ru(CO)3* has a ligand that touches its Ru only by another atom than the usual C, which is 2.60 Å away.", "rev-vdW-DF2": 1.81, "r²SCAN+rVV10": 1.98, "optB88-vdW": 1.85, "RPBE": 2.05}, {"member": "Ru(10-11)", "note": "On the lowest proposed path DFT couldn't converge this step's saddle, so the barrier is only an estimate, which may be too high or too low. Ru(CO)3* has a ligand that touches its Ru only by another atom than the usual C, which is 2.82 Å away.", "r²SCAN+rVV10": 1.79, "optB88-vdW": 1.66, "RPBE": 1.84}, {"member": "Ru(10-15)", "rev-vdW-DF2": 2.89, "r²SCAN+rVV10": 3.04, "optB88-vdW": 2.9, "RPBE": 3.2}]}]}